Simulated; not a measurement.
{"formula": "CeTe3", "space_group": "Cmcm", "property": "sound speeds, the Debye temperature, and rough estimates of the thermal conductivity", "method": {"name": "Christoffel's equation for sound, starting from the crystal as relaxed in r²SCAN+rVV10", "program": "dft", "in_general": "The elastic constants, from strained cells in the ground state's own method, give the speeds and the Debye temperature. Cahill's model gives the conductivity of a glass, and Slack's formula a rough one for the crystal, with no scattering calculated and the anharmonicity guessed from Poisson's ratio. In our test on 51 measured crystals, with r²SCAN's elastic constants, Slack's was typically off by a factor of 2.6, either way. The ground state's own program gives the stresses. Our own scripts fit the elastic constants to them, and apply the published formulas.", "caveats": ["The ground state's runs didn't search the filling of the open d or f shell, so a state of lower energy, perhaps with a gap, may have been missed."]}, "values": {"longitudinal_sound_speed_of_a_polycrystal_in_km/s": null, "shear_sound_speed_of_a_polycrystal_in_km/s": null, "Debye_mean_of_the_sound_speeds_in_km/s": null, "highest_sound_speed_in_any_direction_in_km/s": null, "lowest_sound_speed_in_any_direction_in_km/s": null, "acoustic_impedance_of_a_polycrystal_in_MRayl": null, "Debye_temperature_from_the_elastic_constants_in_K": null, "least_lattice_thermal_conductivity_at_300_K_by_Cahill's_model_in_W/(m_K)": null, "lattice_thermal_conductivity_at_300_K_by_Slack's_formula_in_W/(m_K)": null}, "structure": {"cell": {"a": 4.394, "b": 26.108, "c": 4.39}, "sites": [["Ce", "4c", 0, 0.1692, 0.25], ["Te", "4c", 0, 0.2957, 0.25], ["Te", "4c", 0, 0.5718, 0.25], ["Te", "4c", 0, 0.9284, 0.25]], "relaxed_in": "r²SCAN+rVV10", "starting_structure": "a calculated one from the Materials Project"}, "notes_on_the_results": {"notes": ["Sound, from the elastic constants by the DFT code's r²SCAN+rVV10: not settled, since a strained cell's calculation failed."]}, "run_times": {"this_calculation": ["r²SCAN+rVV10 relaxation in a fixed cell for the elastic constants, with its SCF unconverged, 12 runs (16 atoms, 256 k-points, spin-polarised): 15 to 51 min each on 16 vCPUs, summing to 5.0 h.", "r²SCAN+rVV10 relaxation in a fixed cell for the elastic constants, 3 runs (16 atoms, 256 k-points, spin-polarised): from 12 min (5 steps) to 28 min (6 steps) on 16 vCPUs (AMD EPYC), summing to 55 min.", "Together these used 95 vCPU-hours."]}}